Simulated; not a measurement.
{"formula": "Pd3Ag3Au2", "space_group": "Immm", "property": "optical response and colour of a metal", "method": {"name": "r²SCAN", "program": "dft", "known_error": "In our tests on 21 metals, its reflectance near 633 nm missed the measured one by 4 percentage points in the median, but by 19 to 28 in copper, TiN and AuAl₂, and in an earlier test by 38 in VN."}, "notes": ["The spectrum is that of independent particles, without local fields or spin–orbit coupling. The free electrons' damping isn't calculated, but taken as 0.1 eV. The transitions between bands are smeared by 0.1 eV, and their lifetimes, which would smooth peaks and dips, are left out.", "A reflectance is a flat surface's at normal incidence, and the colour is that of its mirror reflection in daylight. They and ε are means over polarisations. The film is free-standing and has that mean ε, and the sunlight is AM1.5G. The sphere is far smaller than the wavelength, and a value for a range is a mean over photon energy.", "r²SCAN puts the filled d bands of Ag and Au too high, so any transitions from them begin too low, in a true metal by some tenths of an eV.", "The lowest plasmon is taken as the first energy at which ε₁ rises through zero with an ε₂ under 2, or under 5 if that zero is sharp."], "caution": "The crystal's structure or ground state is in some doubt; see the notes after the results.", "structure": {"cell": {"a": 3.986, "b": 4.088, "c": 16.072}, "sites": [["Pd", "2a", 0, 0, 0], ["Pd", "4j", 0.5, 0, 0.3755], ["Ag", "2c", 0.5, 0.5, 0], ["Ag", "4j", 0.5, 0, 0.1223], ["Au", "4i", 0, 0, 0.2501]], "relaxed_in": "r²SCAN", "starting_structure": "a calculated one from the Alexandria database"}, "values": {"unscreened_plasma_energy_of_free_electrons_eV": 5.64, "least_unscreened_plasma_energy_over_polarisations_eV": 5.19, "polarisation_of_plasmon_and_onset": "along a", "lowest_plasmon_eV": null, "interband_onset_eV": null, "reflectance_percent": {"450 nm": 51, "550 nm": 57, "633 nm": 61, "650 nm": 62}, "permittivity_at_633_nm": {"ε1": -7.8, "ε2": 15}, "interband_ε2": {"0.5 eV": 35, "0.75 eV": 33, "1 eV": 31, "1.25 eV": 27, "1.5 eV": 20, "2 eV": 14, "3 eV": 10, "5 eV": 4.5}, "plasmonic_quality_−ε1/ε2_at_633_nm": 0.51, "colour_CIELAB": {"L*": 80, "a*": 1, "b*": 6, "C*": 6}, "sunlight_absorbed_by_an_opaque_piece_percent": 35, "daylight_through_a_10_nm_film_percent": 31, "width_of_hyperbolic_range_eV": 0.0, "absorption_of_a_small_sphere_in_water_um2_per_um3": {"400 to 700 nm": 22, "700 to 1350 nm": 5.0}, "mean_interband_ε2_from_800_to_2500_nm": 29}, "ground_state": {"method": "r²SCAN", "program": "dft", "energy_above_hull_meV_per_atom": 16, "magnetic_order": "none"}, "notes_on_the_results": {"notes": ["The free electrons' plasma energy is 5.64 eV (6.4 along a, 5.2 along b and 5.2 along c). The plasmon is given for light polarised along a, where the crystal conducts best. That polarisation's ε₁ first rises through zero at 6.62 eV, but with an ε₂ of 3.0 that is too damped to count as a plasmon. With such a loss a zero counts only if its width is under a fifth of its energy, and this one's width is more than that energy. That polarisation has no plasmon up to 24 eV.", "For light polarised along a, the ε₂ of the transitions between bands is already over 1 at 0.3 eV, the lowest energy that is looked at, so no onset is given.", "At 633 nm, depending on the polarisation, it reflects 61% along a, 63% along b and 61% along c, a contrast of 2 points.", "The absorption of a small sphere of it in water has no strong, clear peak between 0.5 and 5 eV, but rises to 96 μm² per μm³ by 5 eV. The sphere's plasmon needs ε₁ near −3.5 and a small ε₂.", "From 6.14 eV to 6.67 eV, ε₁ is negative for one polarisation and positive for another. But to count as hyperbolic it has to be larger in size than ε₂ in both, and no such range is 0.05 eV wide. Within that stretch it comes nearest at 6.46 eV, where ε is −0.12 + 3.0i along a, −0.20 + 3.1i along b and 0.20 + 3.2i along c.", "The remaining notes are on the crystal's structure and ground state.", "The crystal lies 16 meV per atom above another structure of this formula, one from Alexandria in space group Pmmm."]}, "run_times": {"this_property": ["r²SCAN single point with independent-particle optics (8 atoms, 512 k-points, 130 bands, k·p interpolation between the k-points): 3.6 min on 4 vCPUs (Intel Xeon)."]}}